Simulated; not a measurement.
{"formula": "RhTe6I3", "space_group": "R-3c", "property": "lattice thermal conductivity", "of": {"temperature_K": 600}, "method": {"name": "the phonons' Boltzmann equation with three-phonon, four-phonon and isotope scattering, and wave-like tunnelling between branches, on forces from r²SCAN+rVV10", "program": "The DFT code, phono3py 4.13 and FourPhonon 1.3, with our own scripts for the force constants", "known_error": "Our test against measurement left out runs that failed such a check."}, "notes": ["The crystal is taken as perfectly ordered, and any mixing of its elements on one kind of site, as in a solid solution, would usually lower the conductivity, and greatly if their masses differ widely.", "Wavevectors q are in the reciprocal axes of the conventional cell. After ≡ comes the shortest equivalent one.", "The values leave out spin–orbit coupling.", "The remaining notes are on the crystal's structure and ground state.", "Without spin–orbit coupling, a narrow gap in r²SCAN+rVV10 of a compound of Sb, Te, Hg or Tl can be too wide as well as too narrow.", "With spin–orbit coupling a gap in r²SCAN+rVV10 is usually too narrow, so it needn't be nearer the real one than the gap without."], "caution": "Some of these results are doubtful; see the notes after them.", "structure": {"cell": {"a": 15.436, "c": 9.989}, "sites": [["Rh", "6a", 0, 0, 0.25], ["Te", "36f", 0.0679, 0.1635, 0.095], ["I", "18e", 0.7319, 0, 0.25]], "relaxed_in": "r²SCAN+rVV10", "starting_structure": "a calculated one from the Materials Project"}, "values": {"conductivity_W_per_m_K": null}, "ground_state": {"method": "r²SCAN+rVV10", "program": "dft", "energy_above_hull_meV_per_atom": 0, "magnetic_order": "none"}, "notes_on_the_results": {"notes": ["The conductivity isn't settled, since much of the heat would pass by tunnelling between modes, which this method overestimates in a crystal of weakly bound layers, chains or molecules.", "The solution itself came to 0.47 W/(m K), as a mean over directions. That and the figures below may be far off, and count as no values. The force constants were fitted to the forces in 70 randomly displaced supercells, with Born charges found by perturbation theory with r²SCAN.", "By direction, the solution came to 0.27 W/(m K) in the plane of a and b, and 0.88 along c. The lowest isn't settled, since much of it is tunnelling between modes, which this method overestimates across weakly bound layers or chains.", "The heat capacity is 1.20 MJ/(m³ K). In displacements as large as classical thermal motion's, the cubic forces are 26% of the harmonic ones. The strongest bonds set that figure, which says little of a loosely held atom. Over all the modes, most of which carry little heat, the phonons' widths are on average 5.0% of their frequencies, and would be 2.6% without four-phonon scattering. Four-phonon collisions make 23% of the scattering of those that carry the heat.", "Half of the heat is carried by phonons below 28 cm⁻¹, and nine tenths below 103, in a spectrum that reaches 200 and whose widest gap runs from 169 to 190. Half is carried by free paths of over 5.5 nm, in modes that hold 2.1% of the heat capacity. Half is carried by phonons that are faster than 1.3 km/s, and half by those that live longer than 4.3 ps. These medians follow whichever modes still carry the heat, so more scattering can raise them.", "By frequency, in steps of 20 cm⁻¹ from zero, the shares of the heat are 42, 15, 19, 9, 5, 2, 3 and 4%, with 1% above 160. By branch, counted from the lowest at each wavevector, the first 6 carry 21, 14, 12, 1, 1 and 1%, and the other 54 together 49%.", "These are the 8 modes with the largest shares of the heat on this mesh of 525 wavevectors, each with its number of equivalent wavevectors, its frequency, speed and lifetime, and their joint share: branch 3 at q = (1/5, 0, 0), ×6, 11 cm⁻¹, 2.3 km/s, 18 ps, 3.2%; branch 3 at q = (0, 1/5, 1/7), ×6, 17 cm⁻¹, 2.6 km/s, 15 ps, 3.0%; branch 2 at q = (1/5, 0, 0), ×6, 6 cm⁻¹, 1.5 km/s, 31 ps, 2.5%; branch 1 at q = (1/5, 0, 0), ×6, 6 cm⁻¹, 1.5 km/s, 31 ps, 2.4%; branch 3 at q = (1/5, 0, 1/7), ×6, 18 cm⁻¹, 2.2 km/s, 13 ps, 1.9%; branch 2 at q = (1/5, 0, 1/7), ×6, 11 cm⁻¹, 1.6 km/s, 24 ps, 1.9%; branch 1 at q = (0, 1/5, 1/7), ×6, 9 cm⁻¹, 1.5 km/s, 27 ps, 1.8%; branch 1 at q = (1/5, 1/5, 1/7), ×12, 11 cm⁻¹, 1.5 km/s, 15 ps, 1.7%. The modes nearest Γ also stand for the longer waves that the mesh misses, so their shares, and those of the lowest frequencies, depend on the mesh. The four-phonon rates are sampled at random, so the lifetime and share of a mode that is scattered mostly that way can be far off.", "It would be 38% higher without four-phonon scattering, the same with one isotope of each element, and the same by relaxation times. Tunnelling between modes gives 25% of it, or 0.12 W/(m K), which is left out of the shares of the heat above. Our own correction for the longest sound waves, which phono3py's mesh samples poorly, gives 7% of the conductivity. In grains of 100 nm, whose walls scatter every phonon, it is 0.43 W/(m K), or 91% as much. That includes 0.12 W/(m K) of tunnelling, which was calculated again with the walls' scattering added to the modes' widths. Of the heat in those grains, tunnelling aside, half is carried below 37 cm⁻¹ and nine tenths below 116, and the lowest three branches carry 42%. Tunnelling isn't calculated again for the mean values without four-phonon scattering and with one isotope of each element, but is held at 0.12 W/(m K).", "By the fitted force constants, the lowest optical mode at Γ is 21 cm⁻¹, moving the atoms mostly perpendicular to c, with 64% of its kinetic energy on I and 36% on Te; and the lowest mode of the waves that double the cell, at q = (0, 1/2, 1) ≡ (1/2, 1/2, 0), is 14 cm⁻¹, with 68% of its kinetic energy on Te and 22% on I. Under 40 cm⁻¹ the fit can be off by tens of cm⁻¹, and can hide a weak instability. A mode can be low because its atoms are heavy, so these shares needn't show which atom is held most loosely.", "At 600 K its phonons are strongly damped. Heat then also shifts their frequencies, which is left out, and can change the value by a third or more.", "A separate calculation of its harmonic spectrum, by frozen waves, found no imaginary mode at its own wavevectors.", "The remaining notes are on the crystal's structure and ground state.", "The ground state's band edges weren't searched for again with spin–orbit coupling, so its gap with that may be too wide."]}, "run_times": {"this_property": ["Drawing of randomly displaced supercells: 2 s on 4 vCPUs (Intel Xeon).", "r²SCAN+rVV10 single point, 74 runs: from 12 s (80 atoms, 2 k-points) to 66 s (100 atoms, 2×2×2 k-mesh) on 16 vCPUs, summing to 36 min.", "r²SCAN DFPT permittivity and Born charges with their ground state (20 atoms, 32 k-points, 250-point k-mesh for the density and further k-points of its own for the field's response): 9.3 min on 16 vCPUs (Intel Xeon).", "phono3py and FourPhonon, phonon Boltzmann transport with three-phonon scattering and randomly sampled four-phonon processes, after a fit of force constants to given forces (20 atoms, 525 three-phonon q-points): 3.4 min on 16 vCPUs (Intel Xeon).", "Together these used 13 vCPU-hours."]}}